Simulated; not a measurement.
{"formula": "PbZrO3", "space_group": "Cm", "property": "second-order optical susceptibility", "method": {"name": "r²SCAN perturbation theory to third order, for the electrons at low frequency with the ions held", "program": "The DFT code, with our own scripts for the figures over directions", "known_error": "In our tests on 17 crystals with gaps over 1.5 eV in r²SCAN, a main entry was typically 15% from the one measured with infrared light and at worst 3 times it, in NaNO₂, and small entries were far rougher."}, "notes": ["The response has local fields but no excitons, and keeps r²SCAN's own gap, which is about 3.6 eV on its k-mesh, though a mesh can miss the band edges.", "d is half of χ⁽²⁾, in Voigt's notation with x, y and z along a, b and c. Symmetry, and Kleinman's at low frequency, gives the entries that aren't listed, and all change sign in the inverted crystal.", "A powder's d is Kurtz and Perry's root mean square over orientations, which ignores phase matching. The largest d is a size, without its sign.", "Where a cation has a lone pair, as Pb, Bi and Sn can, r²SCAN can greatly overstate the polar distortion, as it did in PbTiO₃ and Sn₂P₂S₆.", "The tests that give the known error had no compound of Pb.", "The values leave out spin–orbit coupling.", "The remaining notes are on the crystal's structure and ground state.", "The gap in r²SCAN is typically 20 to 30% too narrow, by our tests.", "With spin–orbit coupling a gap in r²SCAN is usually too narrow, so it needn't be nearer the real one than the gap without."], "caution": "Some of these results are doubtful; see the notes after them.", "values": {"powder_d_pm_per_V": 3.32, "largest_d_with_pump_and_harmonic_polarised_alike_pm_per_V": 5.39, "light_polarised_for_that_d": "at θ = 53° from z and φ = 129° from x", "d_pm_per_V": {"d13": -2.66, "d32": 2.51, "d12": -2.36, "d33": 1.16, "d11": -1.15, "d31": 0.91}, "refractive_indices_for_light_polarised": {"at θ = 54° from z and φ = 180° from x": 2.313, "at θ = 36° from z and φ = 0° from x": 2.358, "along b": 2.372}, "miller_ratio_pm_per_V": 0.036}, "measured": ["Measured on PbZrO3 (Pbam): refractive index 2.18 (at 589 nm, middle principal value).", "Measured on PbZrO3 (Pbam): refractive index 2.16 (at 589 nm, least principal value)."], "structure": {"cell": {"a": 8.392, "b": 8.266, "c": 4.203, "beta": 90.61}, "sites": [["Pb", "2a", 0, 0, 0], ["Pb", "2a", 0.4842, 0, 0.9489], ["Zr", "4b", 0.2134, 0.2504, 0.521], ["O", "2a", 0.1611, 0, 0.5524], ["O", "2a", 0.713, 0, 0.5792], ["O", "4b", 0.1873, 0.233, 0.0392], ["O", "4b", 0.4516, 0.2192, 0.5635]], "relaxed_in": "r²SCAN", "starting_structure": "a calculated one from the Alexandria database"}, "ground_state": {"method": "r²SCAN", "program": "dft", "energy_above_hull_meV_per_atom": 38, "magnetic_order": "none"}, "notes_on_the_results": {"notes": ["Miller's ratio is the powder's d over the cube of the mean linear susceptibility. The run bounds its own numerical error at 0.01 pm/V in an entry of d.", "A polar vibration, at 6 cm⁻¹, is too near zero to tell whether the crystal would distort."]}, "run_times": {"this_property": ["r²SCAN DFPT Raman tensors and χ⁽²⁾ with their ground state (10 atoms, 36 k-points, 175-point k-mesh for the density and further k-points of its own for the field's response): 81 s on 16 vCPUs (AMD EPYC)."]}}